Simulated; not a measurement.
{"formula": "Zr4C2As", "space_group": "Cmcm", "property": "orbital make-up of the electronic states", "method": {"name": "r²SCAN, with Löwdin's projections of the states", "program": "our DFT code", "known_error": "In our tests on 61 crystals, our DFT code and VASP agreed within 0.05 eV on a centre and 1 point on a share nine times in ten, but another choice of orbitals often changes a share by 10 to 60% of itself, and typically moves a centre by 0.1 eV, or by 0.3 for an early metal's d and 0.7 for a metal's p."}, "notes": ["Our DFT code projects the states on free atoms' orbitals, made orthogonal by Löwdin's method, and our own script averages over energy, so counts and shares are approximate.", "A shell's centre is the mean energy of the middle 80% of its filled states, over all its element's atoms, and its marks are the means around their 10% and 90% points. Its count includes its share of the bonds, so a formally empty shell has one too.", "Energies are from the Fermi level, and states are counted down to −17 eV. A shell may have gaps between its marks, so its centre is a mean and needn't be a level. Weight in a distant band can pull a mark far out, and the centre too.", "Densities of states are of both spins, and are converged to about 5%, except beside narrow peaks and in dips. Those at the Fermi level are averaged over about 0.1 eV, so beside a steep edge they take in its tail.", "The rest of the states lies in shells that aren't named, such as most elements' outer s, or in no orbital, as between the atoms. Most metals' empty p shells aren't projected on, so their neighbours' counts and shares take in part of that weight."], "structure": {"cell": {"a": 3.475, "b": 11.195, "c": 11.707}, "sites": [["Zr", "4a", 0, 0, 0], ["Zr", "4c", 0, 0.4277, 0.25], ["Zr", "8f", 0, 0.2644, 0.6074], ["C", "8f", 0, 0.3641, 0.0628], ["As", "4c", 0, 0.1079, 0.25]], "relaxed_in": "r²SCAN", "starting_structure": "a calculated one from the Alexandria database"}, "values": {"filled_shells": {"Zr 4d": {"electrons_per_atom": 2.9, "centre_eV": null, "lower_mark_eV": null, "upper_mark_eV": -0.5}, "C 2p": {"electrons_per_atom": 3.3, "centre_eV": -3.11, "lower_mark_eV": -4.5, "upper_mark_eV": -2.1}, "As 4s": {"electrons_per_atom": 1.5, "centre_eV": -11.92, "lower_mark_eV": -12.4, "upper_mark_eV": -10.2}, "As 4p": {"electrons_per_atom": 3.8, "centre_eV": -3.98, "lower_mark_eV": -5.3, "upper_mark_eV": -2.4}}, "states_at_the_fermi_level_per_eV_per_atom": 0.29, "mean_states_per_eV_per_atom_in_ranges_from_the_fermi_level": {"−1.5 to 0 eV": 0.46, "−0.3 to 0 eV": 0.32, "0 to 0.3 eV": 0.24, "0 to 1.5 eV": 0.43}, "shares_at_the_fermi_level_percent": {"Zr 4d": 87, "C 2p": 6, "As 4p": 2, "the rest": 5}, "states_at_the_fermi_level_per_eV_per_atom_of_its_element": {"Zr 4d": 0.44, "C 2p": 0.062, "As 4s": 0.005, "As 4p": 0.032}}, "ground_state": {"method": "r²SCAN", "program": "our DFT code", "energy_above_hull_meV_per_atom": 42, "magnetic_order": "none"}, "notes_on_the_results": {"notes": ["Part of Zr 4d lies far down, among the s bands, which pull its lower mark down to −7.6 eV, and can pull its centre too, which comes out at −2.67 eV, so neither is given as a value.", "Within 1.5 eV of the Fermi level the density of states, per eV and atom and averaged over about 0.1 eV, is highest (0.62) at −0.70 eV. It stays above half of that from −1.53 to −0.08 eV, which reaches beyond those 1.5 eV. Within 1.5 eV of the Fermi level it is lowest (0.23) at +0.20 eV."]}, "run_times": {"this_property": ["Our DFT code, r²SCAN single point with density of states (14 atoms, 363 k-points, 2,400-point k-mesh for the density of states): 62 s on 16 vCPUs (AMD EPYC)."]}}